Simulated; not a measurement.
{"formula": "HoCo3Ga2", "space_group": "P6/mmm", "property": "electric field gradients and quadrupole couplings", "method": {"name": "r²SCAN", "program": "our DFT code", "known_error": "In our tests on 74 crystals, none a known magnet or with a U, 83 quadrupole couplings lay typically 10% from the measured ones, but small ones can be far off, and in four salts with nearly degenerate d orbitals Fe's Mössbauer splittings were mostly 1.6 to 3 times too large."}, "notes": ["The gradients are for atoms at rest. Vzz is the tensor's principal value of largest size. A coupling is the size of eQVzz/h, for the isotope's tabulated quadrupole moment Q (Stone, IAEA, INDC(NDS)-0833, 2021). A site's number counts its element's sites in the structure's order.", "The gradients are those of the magnetic state, whose order, uneven filling of the orbitals or slight distortion can give a site a gradient or an asymmetry that the structure's symmetry forbids. Where it makes a site's atoms differ, the largest is given. An NQR line leaves out the hyperfine field of that order, which would split it.", "In our tests on five metals of lanthanides with 4f in the core, each relaxed in both codes, our DFT code's and VASP's gradients at atoms other than the lanthanide and Pt differed by up to a quarter, and small ones and their asymmetries by more.", "Any hyperfine field from the 4f moments of Ho is left out.", "The remaining notes are on the crystal's structure and ground state.", "Ho is calculated as trivalent, with its 4f electrons held in the core, so their moment and levels are left out. Its PAW file is pslibrary's, regenerated with an added f projector that was set by agreement with VASP.", "r²SCAN puts the magnetic metals Cr, Fe and Co too low in energy beside many of their compounds, so one that has been made can seem unstable, most of all where that element is among its competing phases.", "r²SCAN can give a metal moments that are too large, or that the real one lacks, and can choose the wrong order."], "caution": "Some of these results are doubtful; see the notes after them.", "structure": {"cell": {"a": 8.739, "c": 3.98}, "sites": [["Ho", "1a", 0, 0, 0], ["Ho", "2d", "1/3", "2/3", 0.5], ["Co", "3f", 0.5, 0, 0], ["Co", "6l", 0.1853, 0.3706, 0], ["Ga", "6k", 0.3076, 0, 0.5]], "relaxed_in": "r²SCAN", "starting_structure": "a calculated one from the Materials Project"}, "values": {"sites": {"Ho1": {"Vzz_1e21_V_per_m2": null}, "Ho2": {"Vzz_1e21_V_per_m2": null}, "Co1": {"Vzz_1e21_V_per_m2": -1.96, "asymmetry": 0.92, "isotope": "59Co", "quadrupole_coupling_size_MHz": 19.9, "highest_NQR_line_MHz": 3.88}, "Co2": {"Vzz_1e21_V_per_m2": -1.13, "asymmetry": 0.46, "isotope": "59Co", "quadrupole_coupling_size_MHz": 11.5, "highest_NQR_line_MHz": 2.41}, "Ga": {"Vzz_1e21_V_per_m2": -9.92, "asymmetry": 0.82, "Vzz_axis": "along c", "isotope": "69Ga", "quadrupole_coupling_size_MHz": 41.0, "highest_NQR_line_MHz": 22.7}}}, "ground_state": {"method": "r²SCAN", "program": "our DFT code", "energy_above_hull_meV_per_atom": 46, "magnetic_order_without_4f_moments": "antiferromagnetic"}, "notes_on_the_results": {"notes": ["In 10²¹ V/m², Vzz comes out as +26.2 (asymmetry 0.00) at Ho1 and −7.71 (asymmetry 0.00) at Ho2. That isn't given as a value, since the 4f electrons are frozen as a round shell, which leaves out their own gradient.", "By Löwdin's projections, Ga's p orbital along the axis of Vzz holds 1.01 electrons, and the two across it 0.79 each on average. These counts move charge from anions to cations, so they compare only between sites with like neighbours, and to about 0.03 electron. In our tests such counts followed large changes of a gradient, but not always those of about 10%.", "At Co1 and Co2, a coarser mesh of k-points may change the gradient by up to a quarter, or by 0.04 × 10²¹ V/m² where it is small.", "Where the asymmetry is near 1, Vzz's sign and axis say little.", "The remaining notes are on the crystal's structure and ground state.", "Another structure of this formula, one built by analogy with a form of TbCo₃Ga₂, in space group P-62m, lies 17 meV per atom below the crystal."]}, "run_times": {"this_property": ["Our DFT code, r²SCAN single point with electric field gradients, 2 runs (36 atoms, spin-polarised): 65 s (150 k-points) and 78 s (252 k-points) on 16 vCPUs (AMD EPYC).", "Our DFT code, r²SCAN single point (36 atoms, 252 k-points, spin-polarised): 1.7 min on 16 vCPUs (AMD EPYC).", "Together these used 66 vCPU-minutes."]}}